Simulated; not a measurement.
{"formula": "RbInGa2I8", "space_group": "P-3", "property": "electric field gradients and quadrupole couplings", "method": {"name": "r²SCAN+rVV10", "program": "dft", "known_error": "In our tests on 74 crystals, 83 quadrupole couplings of various elements lay typically 10% from the measured ones, and within 25% four times in five, though small ones can be far off."}, "notes": ["The gradients are for atoms at rest. Vzz is the tensor's principal value of largest size. A coupling is the size of eQVzz/h, for the isotope's tabulated quadrupole moment Q (Stone, IAEA, INDC(NDS)-0833, 2021). A site's number counts its element's sites in the structure's order.", "Spin–orbit coupling is left out, which can move the gradients at and beside In and I. In our tests it moved some heavy elements' by next to nothing, and Bi's in Bi₂Se₃ by over half.", "The remaining notes are on the crystal's structure and ground state.", "The gap of a halide in r²SCAN+rVV10 is typically 25 to 35% too narrow, by our tests."], "values": {"sites": {"Rb": {"Vzz_1e21_V_per_m2": 0.23, "asymmetry": 0.0, "isotope": "87Rb", "quadrupole_coupling_size_MHz": 0.734, "highest_NQR_line_MHz": 0.367}, "In": {"Vzz_1e21_V_per_m2": -2.0, "asymmetry": 0.0, "isotope": "115In", "quadrupole_coupling_size_MHz": 37.4, "highest_NQR_line_MHz": 6.23}, "Ga": {"Vzz_1e21_V_per_m2": -0.7, "asymmetry": 0.0, "isotope": "69Ga", "quadrupole_coupling_size_MHz": 2.88, "highest_NQR_line_MHz": 1.44}, "I1": {"Vzz_1e21_V_per_m2": 57.6, "asymmetry": 0.0, "Vzz_axis": "along c (towards a neighbouring Ga)", "isotope": "127I", "quadrupole_coupling_size_MHz": 959, "highest_NQR_line_MHz": 288}, "I2": {"Vzz_1e21_V_per_m2": 54.9, "asymmetry": 0.09, "Vzz_axis": "towards a neighbouring Ga", "isotope": "127I", "quadrupole_coupling_size_MHz": 914, "highest_NQR_line_MHz": 274}}}, "structure": {"cell": {"a": 7.352, "c": 11.208}, "sites": [["Rb", "1a", 0, 0, 0], ["In", "1b", 0, 0, 0.5], ["Ga", "2d", "1/3", "2/3", 0.2284], ["I", "2d", "1/3", "2/3", 0.001], ["I", "6g", -0.0064, 0.3459, 0.3012]], "relaxed_in": "r²SCAN+rVV10", "starting_structure": "a calculated one from the Alexandria database"}, "ground_state": {"method": "r²SCAN+rVV10", "program": "dft", "energy_above_hull_meV_per_atom": 31, "magnetic_order": "none"}, "notes_on_the_results": {"notes": ["By Löwdin's projections, I1's p orbital along the axis of Vzz holds 1.47 electrons, and the two across it 1.91 each on average; I2's p orbital along the axis of Vzz holds 1.46 electrons, and the two across it 1.87 each on average. These counts move charge from anions to cations, so they compare only between sites with like neighbours, and to about 0.03 electron. In our tests such counts followed large changes of a gradient, but not always those of about 10%."]}, "run_times": {"this_property": ["r²SCAN+rVV10 single point with electric field gradients (12 atoms, 81 k-points): 11 s on 16 vCPUs (Intel Xeon).", "r²SCAN+rVV10 single point (12 atoms, 81 k-points): 17 s on 16 vCPUs (Intel Xeon).", "Together these used 7.5 vCPU-minutes."]}}